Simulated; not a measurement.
{"formula": "SrV2O(PO4)2", "space_group": "Pnma", "property": "effective masses", "method": {"name": "r²SCAN+U without spin–orbit coupling or phonons, as the bare bands' conductivity masses, averaged over each edge's carriers at 300 K", "program": "The DFT code and BoltzTraP2 26.3.1"}, "notes": ["A carrier's mass is the harmonic mean over directions.", "The distance to the next band is the least at one k-point, among the states within 0.1 eV of the edge.", "A density-of-states mass is that of one band with both spins which would hold as many carriers.", "The moments are held in their order, which a real crystal may have lost at 300 K. Another order, even of nearly the same energy, can halve or double a heavy mass.", "Values are capped at 50 mₑ. A heavier mass is only rough, and the interpolation's noise can make it far too light.", "These masses can depend strongly on the U, and with the same U two codes differed by a quarter in one of our tests. Real carriers in such a crystal may hop as small polarons, which are left out.", "The remaining notes are on the crystal's structure and ground state.", "In our tests on oxides, the gap in r²SCAN with a U missed measured ones by 0.5 eV on average, and was about as often too wide as too narrow.", "r²SCAN+U can choose the wrong magnetic order, or give one to a crystal that really has none."], "caution": "Some of these results are doubtful; see the notes after them.", "values": {"electron_mass_mₑ": "over 50", "electron_masses_by_direction_mₑ": {"along b": 39, "along a": "over 50", "along c": "over 50"}, "electron_density_of_states_mass_mₑ": 18, "effective_density_of_conduction_states_at_300_K_per_cm3": 1.9e+21, "conduction_bottom_at": "Γ", "distance_to_the_next_conduction_band_of_its_spin_eV": 0.0, "distance_to_the_conduction_bottom_of_the_other_spin_eV": 1.24, "hole_mass_mₑ": 4.3, "hole_masses_by_direction_mₑ": {"along b": 1.9, "along c": 5.7, "along a": "over 50"}, "hole_density_of_states_mass_mₑ": 3.7, "effective_density_of_valence_states_at_300_K_per_cm3": 1.8e+20, "valence_top_at": "Γ", "distance_to_the_next_valence_band_of_its_spin_eV": 0.0, "distance_to_the_valence_top_of_the_other_spin_eV": 2.22}, "structure": {"cell": {"a": 14.227, "b": 6.569, "c": 7.538}, "sites": [["Sr", "4c", 0.2189, 0.25, 0.1227], ["V", "4a", 0, 0, 0], ["V", "4c", 0.1169, 0.25, 0.6551], ["P", "4c", 0.3099, 0.25, 0.6111], ["P", "4c", 0.4386, 0.25, 0.1461], ["O", "4c", 0.0126, 0.25, 0.4975], ["O", "4c", 0.0551, 0.25, 0.8759], ["O", "4c", 0.2339, 0.25, 0.4656], ["O", "4c", 0.2508, 0.25, 0.7822], ["O", "4c", 0.4902, 0.25, 0.3283], ["O", "8d", 0.1262, 0.5638, 0.6393], ["O", "8d", 0.1264, 0.5611, 0.1014]], "relaxed_in": "r²SCAN+U (U = 1 eV on V)", "starting_structure": "a measured one from the Crystallography Open Database"}, "ground_state": {"method": "r²SCAN+U", "program": "dft", "energy_above_hull_meV_per_atom": 0, "magnetic_order": "ferromagnetic", "kind_of_order_is_decided_in_this_method": false}, "notes_on_the_results": {"notes": ["Electrons, whose edge lies at Γ: 39.0 mₑ along b, 150 along a and 480 along c, with a harmonic mean of 87. Their density-of-states mass, that of one band with both spins which would hold as many carriers as all their valleys do, is 17.8 mₑ. At the edge's own wavevector, the next band of its spin lies 0.01 eV higher. Among the states within 0.1 eV of the edge, that vertical distance falls to zero. The other spin's edge lies about 1.24 eV higher.", "Holes, whose edge lies at Γ: 1.91 mₑ along b, 5.72 along c and 180 along a, with a harmonic mean of 4.26. Their density-of-states mass, that of one band with both spins which would hold as many carriers as all their valleys do, is 3.73 mₑ. At the edge's own wavevector, the next band of its spin lies 0.01 eV lower. Among the states within 0.1 eV of the edge, that vertical distance falls to zero. The other spin's edge lies about 2.22 eV lower.", "The gap of these bands, 0.92 eV, is well under HSE06's, 2.43, but HSE06 can overstate the gaps of such compounds, so either may be the nearer.", "The remaining notes are on the crystal's structure and ground state.", "The magnetic order is undecided, since the lowest states are too close to rank with confidence."], "on_the_method": {"known_error": "We have no test on magnets or on bands as narrow as its electrons' and holes', whose masses depend strongly on the functional and the U, and whose real carriers often hop as small polarons."}}, "run_times": {"this_property": ["r²SCAN+U single point with band energies, 5 runs (56 atoms, 60 k-points, spin-polarised): from 67 s (bands at 24 k-points) to 6.0 min (bands at 320 k-points) on 16 vCPUs (AMD EPYC), summing to 17 min.", "BoltzTraP2, band interpolation and Boltzmann transport (56 atoms, 10 bands, 175 irreducible k-points): 4 s on 4 vCPUs (AMD EPYC).", "Together these used 4.6 vCPU-hours."]}}